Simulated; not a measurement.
{"formula": "LiRhF6", "space_group": "R-3", "property": "band gap and magnetic moments under pressure", "method": {"name": "r²SCAN, from cells of slightly less and more volume with the shape and atoms relaxed, at 0 K", "program": "dft", "known_error": "In our tests of r²SCAN on nine mostly stiff crystals without moments, the gap's dE/d ln V was on average 1.0 eV from the measured one and its dE/dP 7 meV per GPa, though a soft crystal's error per GPa can be many times that, and those tests say nothing of a magnet's slopes."}, "notes": ["The remaining notes are on the crystal's structure and ground state.", "r²SCAN can choose the wrong magnetic order, or give one to a crystal that really has none."], "caution": "Some of these results are doubtful; see the notes after them.", "values": {"gap_slope_with_pressure_meV_per_GPa": 1.3, "gap_slope_with_log_volume_eV": -0.03, "least_direct_gap_slope_with_log_volume_eV": -0.03, "log_moment_slope_with_log_volume": 0.07, "hydrostatic_bulk_modulus_GPa": 20.6}, "structure": {"cell": {"a": 4.96, "c": 13.51}, "sites": [["Li", "3a", 0, 0, 0], ["Rh", "3b", 0, 0, 0.5], ["F", "18f", 0.0154, 0.3741, 0.2472]], "relaxed_in": "r²SCAN", "starting_structure": "a measured one from the Crystallography Open Database"}, "ground_state": {"method": "r²SCAN", "program": "dft", "energy_above_hull_meV_per_atom": 0, "band_gap_eV": 0.32, "magnetic_order": "antiferromagnetic"}, "notes_on_the_results": {"notes": ["With 1% less and more volume (steps of 0.01 in ln V), and the shape and atoms relaxed, in the same magnetic order, the pressure changes by +0.22 and −0.20 GPa, which is a bulk modulus of 20.6 GPa. Each 1% of volume changes a by 0.46% and c by 0.09%.", "The r²SCAN gap changes by 0 meV when squeezed and by 0 meV when stretched, so dE/d ln V is −0.03 eV and dE/dP is 1.3 meV per GPa.", "The least direct gap changes by +1 meV when squeezed and by 0 meV when stretched, so its dE/d ln V is −0.03 eV and its dE/dP is 1.6 meV per GPa.", "The integral of the spin density's size, which is 0.26 μB per atom, changes by −0.07% when squeezed and by +0.07% when stretched, so d ln m/d ln V is 0.07.", "A slope of under 1 eV in the volume is within the method's error, so even its sign is unsure.", "The remaining notes are on the crystal's structure and ground state.", "In its magnetic order, a distortion strains the crystal by up to 0.8% and shifts atoms by up to 0.02 Å, which is averaged out in the structure that is given.", "Without a U, the gap in r²SCAN of a compound with moments on an open d shell can be several times too narrow.", "The ground state leaves out spin–orbit coupling, which is strong on Rh, and can change or remove the moments, and with them the order and any gap."]}, "run_times": {"this_property": ["r²SCAN relaxation in a fixed cell, 11 runs (16 atoms, 200 k-points, spin-polarised): from 16 s (1 step) to 57 s (7 steps) on 16 vCPUs (AMD EPYC), summing to 6.2 min.", "r²SCAN single point with band energies, 3 runs (16 atoms, 200 k-points, bands at 76 k-points, spin-polarised): 22 to 33 s each on 16 vCPUs (AMD EPYC), summing to 77 s.", "Together these used 2.0 vCPU-hours."]}}